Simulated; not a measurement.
{"material": "amorphous Al₀.₈Si₀.₂O₁.₆ on SiGe₃", "family": "amorphous insulators on silicon, germanium and other cubic channels", "design": {"channel": "SiGe3", "host": "Al", "guest": "Si", "share": 0.2, "nitrogen": 0}, "what": "band alignment of amorphous Al₀.₈Si₀.₂O₁.₆ and SiGe₃(001), as the mean of 10 stacks", "method": "A stack is periodic, with two abrupt interfaces on SiGe₃(001), and has no native oxide, interlayer or hydrogen. No fixed charge is added. The insulator has just enough extra anions to take the electrons of the faces' cut bonds. The channel is an unstrained, ordered cell of eight atoms, and not a random alloy. The insulator was melted and quenched between the faces by the learned potential PET-MAD, with every mass set to 25 u, under restraints that keep the channel whole, its back bonds free of anions, the anions apart and the film unpolarised. Then r²SCAN relaxed it for up to about eight steps at one k-point, with the channel's inner planes held, and lined up the two sides by the potentials at their atoms. The insulator's edges are medians over 6 cells of the glass alone, which PET-MAD quenched and r²SCAN relaxed. They are from PBE0 with 1/ε∞ of exact exchange, in one snapshot of PET-MAD's zero-point and 300 K vibrations. The channel's edges are HSE06's at r²SCAN's lattice, with the valence edge raised as spin–orbit coupling raises r²SCAN's. The code is our DFT code, but for the channel's lattice and spin–orbit shift and the glass's ε∞, which are VASP's. VASP is version 6.6.1, in our patched build r9 for the channel, and our patched build r10 for the permittivity. Stacks and cells of the glass are tested by their structures, with limits of our own, and those that fail are left out of the means. A stack fails if no chain of bonds leads through its insulator, if it holds a molecule of N₂, or if it partly crystallised. A cell of the glass fails for either of the last two reasons, and also counts as partly crystallised if neighbouring cations' bond-order vectors q₆ overlap by over 0.5 on average. One with a bond between two anions is also run in r²SCAN on 2×2×2 k-points, and fails unless it has a gap of at least 0.5 eV there. Any that fail several tests are counted under only one. The method's own check against measurements was made without these tests. PET-MAD gives forces in two ways, as the gradient of its energy and by a quicker direct prediction, which needn't agree with it. The glass alone was quenched with the gradient. The stacks, and the glasses in the method's own check against measurements, were quenched with the direct forces. On average, the middles of the stacks' films are 97% as dense as the glass. In 1 of the 10 stacks that count, the potential bends inside the channel as if that had lost electrons to the film. The optical permittivity is from r²SCAN in VASP.", "check_against_measurements": {"summary": "This method failed its check, against internal photoemission from one group on 12 channels and photoemission from seven groups on silicon. Between channels, a change in the insulator's conduction edge over the channel's valence edge was 0.68 eV off (root mean square), where 0.5 was allowed and predicting no change gives 0.70. A change of insulator was 0.69 eV off for electrons, against 0.64, and 0.87 for holes, against 0.92. Without silica, both were about twice as far off as predicting no change. Against internal photoemission, the conduction edges of insulators other than silica lay 0.5 eV too low on silicon, on average, and 0.5 eV too high on germanium. Barriers for holes were 0.7 eV too high on average, and Al₂O₃'s and HfO₂'s on silicon 0.9 to 2.3 eV too high. Nine of the alloy channels weren't compared, SiGe among them. The channel's gap, which the barrier for electrons subtracts, is unchecked, as are the density, the permittivity and the bonds.", "properties": {}}, "caveats": ["The potential feels no long-range field, and it sets where the ions near the interface end up, and so the interface's dipole. Melting eight pairs again in r²SCAN moved their mean barriers by up to 0.7 eV, and the standard errors leave that out.", "A stack has a gap if r²SCAN gives it over 0.3 eV at its one k-point. The others are averaged in, and the mean is unsound if they are the majority.", "By our own rule, a cell is partly crystallised if its cations' strongest Bragg peak is over half a perfect crystal's. Glassy ones have 0.15 to 0.4 of it, and some lie between.", "The hybrid's gaps of these glasses can miss those of real films by about 2 eV either way. Silica's is 9.9 eV against a measured 8.9 (Afanas'ev and Stesmans, 2000)."], "percent_of_stacks_with_a_gap": 100.0, "channel_gap_ev": 0.817, "values": {"electron_barrier_ev": 2.845, "hole_barrier_ev": 3.966, "insulator_gap_ev": 7.628, "density_g_cm3": 2.727, "optical_permittivity": 2.516}, "standard_errors_of_sampling": {"electron_barrier_ev": 0.154, "hole_barrier_ev": 0.197, "insulator_gap_ev": 0.131, "density_g_cm3": 0.064, "optical_permittivity": 0.04}, "standard_deviation_between_stacks_ev": 0.478, "with_the_glass_edges_from": {"r2scan": {"electron_barrier_ev": 1.906, "hole_barrier_ev": 1.875}, "hse06": {"electron_barrier_ev": 2.143, "hole_barrier_ev": 2.747}, "dielectric_dependent_pbe0_at_rest": {"electron_barrier_ev": 2.998, "hole_barrier_ev": 4.109}}, "tests_of_the_structures": {"stacks": {"calculated": 10, "passed": 10}, "cells_of_the_glass": {"calculated": 6, "passed": 6}}, "definitions": "The barrier for holes is the channel's valence edge less the insulator's, and that for electrons is the insulator's conduction edge less the channel's. By our own rule, the glass's valence edge passes over one filled level for every 20 anions, which in oxides usually puts it 0.2 to 0.7 eV under the highest, and with nitrogen can put it further. Its conduction edge passes over up to as many empty levels that are spread over fewer than ten atoms.", "run_times": ["r²SCAN and HSE06 on the channel's crystal in our DFT code (8 atoms): 227 s on 16 vCPUs (AMD EPYC).", "melt and quench of the insulator on the channel with PET-MAD, 10 runs (247 atoms): 513 to 1,923 s each on 16 vCPUs (AMD EPYC, Intel Xeon).", "r²SCAN relaxation of the stack in our DFT code, 10 runs (247 atoms): 156 to 688 s each on 16 vCPUs (AMD EPYC, Intel Xeon).", "melt, quench and vibrations of the glass with PET-MAD, on its energy's gradient, 6 runs (117 atoms): 5,749 to 5,872 s each on 4 vCPUs (AMD EPYC).", "r²SCAN relaxation of the glass in our DFT code, 6 runs (117 atoms): 71 to 146 s each on 16 vCPUs (AMD EPYC).", "levels of the glass in our DFT code, once with HSE06 and twice with dielectric-dependent PBE0, 6 runs (117 atoms): 137 to 496 s each on 16 vCPUs (AMD EPYC, Intel Xeon)."]}